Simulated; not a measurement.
{"formula": "Mn5SiB2", "space_group": "I4/mcm", "property": "shifts of the vibrations at Γ with pressure", "method": {"name": "harmonic modes at Γ, from force constants by displacements in r²SCAN, in cells with 2% less and more volume, with the shape and atoms relaxed, in the same magnetic order", "program": "The DFT code, with our own scripts for the modes and their slopes", "known_error": "In our only test on a metal, Sb, the slope was nearly twice the measured one, while in 14 insulators without moments, half of 62 measured slopes, all under 10 cm⁻¹ per GPa, were met within 0.4."}, "notes": ["A Grüneisen parameter is −d ln ν/d ln V, and a slope is that times the frequency over the bulk modulus, both at zero pressure and 0 K.", "In our tests, two codes' Grüneisen parameters differed by up to 0.15 for lines above 170 cm⁻¹, and mostly by up to 0.4 for those from 90 to 150, and none under 90 was compared. For a line near 90 cm⁻¹ that pressure softens fast, they were −5.9 and −4.4.", "The k-points can move a metal's low modes far: in our tests a denser mesh raised one by half in one metal, and made a large imaginary one real in another.", "The remaining notes are on the crystal's structure and ground state.", "r²SCAN can give a metal moments that are too large, or that the real one lacks, and can choose the wrong order."], "caution": "Some of these results are doubtful; see the notes after them.", "values": {"highest_mode_slope_cm-1_per_GPa": 3.7, "highest_mode_gruneisen_parameter": 0.98, "least_gruneisen_parameter_of_modes_from_50_cm-1": null, "modes": [{"frequency_cm-1": 161, "symmetry": "A2g", "allowed_in": "neither Raman nor infrared", "gruneisen_parameter": null, "slope_cm-1_per_GPa": null, "kinetic_energy_and_motion": "Mn 66%, Si 32%"}, {"frequency_cm-1": 171, "symmetry": "Eu", "allowed_in": "infrared", "gruneisen_parameter": 2.22, "slope_cm-1_per_GPa": 2.3, "kinetic_energy_and_motion": "Mn 94%"}, {"frequency_cm-1": 189, "symmetry": "Eg", "allowed_in": "Raman", "gruneisen_parameter": 1.42, "slope_cm-1_per_GPa": 1.6, "kinetic_energy_and_motion": "Mn 98%"}, {"frequency_cm-1": 190, "symmetry": "B1u", "allowed_in": "neither Raman nor infrared", "gruneisen_parameter": 2.84, "slope_cm-1_per_GPa": 3.3, "kinetic_energy_and_motion": "Mn 99%"}, {"frequency_cm-1": 206, "symmetry": "A1g", "allowed_in": "Raman", "gruneisen_parameter": 2.38, "slope_cm-1_per_GPa": 3.0, "kinetic_energy_and_motion": "Mn 98%"}, {"frequency_cm-1": 208, "symmetry": "A1u", "allowed_in": "neither Raman nor infrared", "gruneisen_parameter": 1.3, "slope_cm-1_per_GPa": 1.6, "kinetic_energy_and_motion": "Mn 100%"}, {"frequency_cm-1": 227, "symmetry": "Eu", "allowed_in": "infrared", "gruneisen_parameter": 1.3, "slope_cm-1_per_GPa": 1.8, "kinetic_energy_and_motion": "Mn 92%"}, {"frequency_cm-1": 228, "symmetry": "A2u", "allowed_in": "infrared", "gruneisen_parameter": 1.06, "slope_cm-1_per_GPa": 1.5, "kinetic_energy_and_motion": "Mn 93%"}, {"frequency_cm-1": 228, "symmetry": "B1u", "allowed_in": "neither Raman nor infrared", "gruneisen_parameter": 1.05, "slope_cm-1_per_GPa": 1.5, "kinetic_energy_and_motion": "Mn 92%"}, {"frequency_cm-1": 232, "symmetry": "Eg", "allowed_in": "Raman", "gruneisen_parameter": 1.83, "slope_cm-1_per_GPa": 2.6, "kinetic_energy_and_motion": "Mn 83%, Si 17%"}, {"frequency_cm-1": 233, "symmetry": "B2g", "allowed_in": "Raman", "gruneisen_parameter": 2.98, "slope_cm-1_per_GPa": 4.2, "kinetic_energy_and_motion": "Mn 100%"}, {"frequency_cm-1": 258, "symmetry": "B2u", "allowed_in": "neither Raman nor infrared", "gruneisen_parameter": 1.81, "slope_cm-1_per_GPa": 2.8, "kinetic_energy_and_motion": "Mn 100%"}, {"frequency_cm-1": 270, "symmetry": "Eg", "allowed_in": "Raman", "gruneisen_parameter": 1.75, "slope_cm-1_per_GPa": 2.9, "kinetic_energy_and_motion": "Mn 98%"}, {"frequency_cm-1": 273, "symmetry": "A2u", "allowed_in": "infrared", "gruneisen_parameter": 1.15, "slope_cm-1_per_GPa": 1.9, "kinetic_energy_and_motion": "Mn 99%"}, {"frequency_cm-1": 274, "symmetry": "B2g", "allowed_in": "Raman", "gruneisen_parameter": null, "slope_cm-1_per_GPa": null, "kinetic_energy_and_motion": "Mn 98%"}, {"frequency_cm-1": 280, "symmetry": "B1g", "allowed_in": "Raman", "gruneisen_parameter": 1.46, "slope_cm-1_per_GPa": 2.5, "kinetic_energy_and_motion": "Mn 99%"}, {"frequency_cm-1": 303, "symmetry": "Eu", "allowed_in": "infrared", "gruneisen_parameter": 1.22, "slope_cm-1_per_GPa": 2.2, "kinetic_energy_and_motion": "Mn 94%"}, {"frequency_cm-1": 305, "symmetry": "A1g", "allowed_in": "Raman", "gruneisen_parameter": 1.86, "slope_cm-1_per_GPa": 3.5, "kinetic_energy_and_motion": "Mn 98%"}, {"frequency_cm-1": 308, "symmetry": "Eu", "allowed_in": "infrared", "gruneisen_parameter": 1.36, "slope_cm-1_per_GPa": 2.5, "kinetic_energy_and_motion": "Mn 92%"}, {"frequency_cm-1": 314, "symmetry": "A1u", "allowed_in": "neither Raman nor infrared", "gruneisen_parameter": 1.48, "slope_cm-1_per_GPa": 2.8, "kinetic_energy_and_motion": "Mn 100%"}, {"frequency_cm-1": 368, "symmetry": "A2u", "allowed_in": "infrared", "gruneisen_parameter": 1.78, "slope_cm-1_per_GPa": 4.0, "kinetic_energy_and_motion": "Si 85%"}, {"frequency_cm-1": 409, "symmetry": "A2g", "allowed_in": "neither Raman nor infrared", "gruneisen_parameter": 1.75, "slope_cm-1_per_GPa": 4.4, "kinetic_energy_and_motion": "Si 68%, Mn 31%"}, {"frequency_cm-1": 421, "symmetry": "Eg", "allowed_in": "Raman", "gruneisen_parameter": 1.55, "slope_cm-1_per_GPa": 4.0, "kinetic_energy_and_motion": "Si 81%, Mn 19%"}, {"frequency_cm-1": 441, "symmetry": "Eu", "allowed_in": "infrared", "gruneisen_parameter": 1.6, "slope_cm-1_per_GPa": 4.3, "kinetic_energy_and_motion": "Si 75%, Mn 25%"}, {"frequency_cm-1": 499, "symmetry": "Eu", "allowed_in": "infrared", "gruneisen_parameter": 1.06, "slope_cm-1_per_GPa": 3.2, "kinetic_energy_and_motion": "B 91%; shifts B₂ groups"}, {"frequency_cm-1": 531, "symmetry": "A2u", "allowed_in": "infrared", "gruneisen_parameter": 1.42, "slope_cm-1_per_GPa": 4.6, "kinetic_energy_and_motion": "B 88%; shifts B₂ groups"}, {"frequency_cm-1": 548, "symmetry": "Eg", "allowed_in": "Raman", "gruneisen_parameter": 1.06, "slope_cm-1_per_GPa": 3.5, "kinetic_energy_and_motion": "B 97%; turns B₂ groups"}, {"frequency_cm-1": 555, "symmetry": "Eu", "allowed_in": "infrared", "gruneisen_parameter": 1.63, "slope_cm-1_per_GPa": 5.5, "kinetic_energy_and_motion": "B 89%; shifts B₂ groups"}, {"frequency_cm-1": 565, "symmetry": "B1u", "allowed_in": "neither Raman nor infrared", "gruneisen_parameter": 1.21, "slope_cm-1_per_GPa": 4.1, "kinetic_energy_and_motion": "B 91%; shifts B₂ groups"}, {"frequency_cm-1": 570, "symmetry": "A2g", "allowed_in": "neither Raman nor infrared", "gruneisen_parameter": 1.25, "slope_cm-1_per_GPa": 4.3, "kinetic_energy_and_motion": "B 97%; turns B₂ groups"}, {"frequency_cm-1": 576, "symmetry": "B1g", "allowed_in": "Raman", "gruneisen_parameter": 0.97, "slope_cm-1_per_GPa": 3.4, "kinetic_energy_and_motion": "B 99%; turns B₂ groups"}, {"frequency_cm-1": 621, "symmetry": "A1g", "allowed_in": "Raman", "gruneisen_parameter": 0.91, "slope_cm-1_per_GPa": 3.4, "kinetic_energy_and_motion": "B 96%; stretches B–B"}, {"frequency_cm-1": 630, "symmetry": "B2g", "allowed_in": "Raman", "gruneisen_parameter": 0.98, "slope_cm-1_per_GPa": 3.7, "kinetic_energy_and_motion": "B 97%; stretches B–B"}], "bulk_modulus_GPa": 164, "percent_change_of_axes_for_1_percent_of_volume": {"a": 0.27, "c": 0.46}}, "structure": {"cell": {"a": 5.585, "c": 10.398}, "sites": [["Mn", "4c", 0, 0, 0], ["Mn", "16l", 0.1698, 0.6698, 0.1363], ["Si", "4a", 0, 0, 0.25], ["B", "8h", 0.3816, 0.8816, 0]], "relaxed_in": "r²SCAN", "starting_structure": "a calculated one from the Materials Project"}, "ground_state": {"method": "r²SCAN", "program": "dft", "energy_above_hull_meV_per_atom": 28, "magnetic_order": "ferromagnetic"}, "notes_on_the_results": {"notes": ["The lines at 161 and 274 cm⁻¹ move too unevenly on the two sides to have a single slope. Squeezing and stretching give Grüneisen parameters of −3.26 and −1.66 at 161 cm⁻¹; 2.14 and 1.11 at 274 cm⁻¹. Any other figure for such a line is the mean of the two sides', and counts as no value.", "If it's really a metal, free electrons largely hide the infrared lines.", "A separate calculation of its harmonic spectrum, by frozen waves, found no imaginary mode at its own wavevectors."]}, "run_times": {"this_property": ["r²SCAN relaxation in a fixed cell, 5 runs (16 atoms, 600 k-points, spin-polarised): from 15 s (2 steps) to 41 s (4 steps) on 16 vCPUs (AMD EPYC), summing to 2.0 min.", "r²SCAN finite-difference Γ-point phonons with their ground state, 3 runs (16 atoms, 600 k-points, spin-polarised): 14 to 18 min each on 16 vCPUs (AMD EPYC), summing to 51 min.", "Together these used 14 vCPU-hours."]}}